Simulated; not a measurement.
{"formula": "BaAgInP2", "space_group": "C2/m", "property": "band gap under pressure", "method": {"name": "r²SCAN+rVV10, from cells of slightly less and more volume with the shape and atoms relaxed, at 0 K", "program": "dft", "known_error": "In our tests of r²SCAN on nine mostly stiff crystals without moments, the gap's dE/d ln V was on average 1.0 eV from the measured one and its dE/dP 7 meV per GPa, though a soft crystal's error per GPa can be many times that."}, "caution": "Some of these results are doubtful; see the notes after them.", "structure": {"cell": {"a": 13.183, "b": 4.313, "c": 9.307, "beta": 98.81}, "sites": [["Ba", "4i", 0.1623, 0, 0.1828], ["Ag", "4i", 0.163, 0, 0.5649], ["In", "4i", 0.4433, 0, 0.3094], ["P", "4i", 0.1253, 0, 0.8356], ["P", "4i", 0.3697, 0, 0.5804]], "relaxed_in": "r²SCAN+rVV10", "starting_structure": "a calculated one from the Alexandria database"}, "values": {"gap_slope_with_pressure_meV_per_GPa": 32.4, "gap_slope_with_log_volume_eV": -1.63, "least_direct_gap_slope_with_log_volume_eV": -2.25, "hydrostatic_bulk_modulus_GPa": 50.3}, "ground_state": {"method": "r²SCAN+rVV10", "program": "dft", "energy_above_hull_meV_per_atom": 99, "band_gap_eV": 0.31, "magnetic_order": "none"}, "notes_on_the_results": {"notes": ["With 1% less and more volume (steps of 0.01 in ln V), and the shape and atoms relaxed, the pressure changes by +0.52 and −0.49 GPa, which is a bulk modulus of 50.3 GPa. Each 1% of volume changes a by 0.49%, b by 0.26% and c by 0.26%, and the angles too.", "The r²SCAN+rVV10 gap changes by +17 meV when squeezed and by −16 meV when stretched, so dE/d ln V is −1.63 eV and dE/dP is 32.4 meV per GPa.", "The least direct gap changes by +23 meV when squeezed and by −22 meV when stretched, so its dE/d ln V is −2.25 eV and its dE/dP is 44.7 meV per GPa.", "In this method a strain lowers the structure's energy, so it is mechanically unstable, and these results are for it with its symmetry kept.", "The remaining notes are on the crystal's structure and ground state.", "In r²SCAN+rVV10, a gap as narrow as this crystal's is often half the real one, or less."]}, "run_times": {"this_property": ["r²SCAN+rVV10 relaxation in a fixed cell, 9 runs (10 atoms, 162 k-points): from 11 s (1 step) to 24 s (4 steps) on 16 vCPUs, summing to 2.4 min.", "r²SCAN+rVV10 single point with band energies, 3 runs (10 atoms, 108 k-points, bands at 39 k-points): 7 to 9 s each on 16 vCPUs, summing to 25 s.", "Together these used 44 vCPU-minutes."]}}